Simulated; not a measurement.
{"formula": "Ag2Hf(BO3)2", "space_group": "C2/m", "property": "band gap", "method": {"name": "HSE06, without phonons or spin–orbit coupling, but for the values that name the coupling", "program": "dft", "known_error": "In our tests on nine compounds of Cu with an early transition metal, HSE06 was usually too wide, by 0.3 eV on average, and in two such oxides of Ag it was within 0.25."}, "notes": ["HSE06's band edges were sought on its k-mesh, at points where the ground state's bands lie at or near their edges, and where its own levels pointed to a narrower gap. So a place that symmetry doesn't fix is usually taken from those bands, and is only rough.", "The change that spin–orbit coupling makes to the gap is from HSE06 made self-consistent with it.", "Coordinates of k are in the reciprocal axes of the conventional cell."], "structure": {"cell": {"a": 9.038, "b": 5.243, "c": 6.574, "beta": 123.99}, "sites": [["Ag", "4i", 0.1891, 0, 0.6345], ["Hf", "2a", 0, 0, 0], ["B", "4i", 0.4357, 0, 0.2233], ["O", "4i", 0.2727, 0, 0.1878], ["O", "8j", 0.0218, 0.2746, 0.2434]], "relaxed_in": "r²SCAN", "starting_structure": "a calculated one from the Alexandria database"}, "values": {"band_gap_eV": 2.96, "gap_type": "indirect", "valence_top_at": "near k = (0.76, 0, −0.61)", "conduction_bottom_at": "Γ", "least_direct_gap_eV": 3.17, "least_direct_gap_at": "Γ", "band_gap_with_spin_orbit_eV": 2.94, "least_direct_gap_with_spin_orbit_eV": 3.16}, "ground_state": {"method": "r²SCAN", "program": "dft", "energy_above_hull_meV_per_atom": 41, "band_gap_eV": 1.79, "band_gap_with_spin_orbit_eV": 1.77, "magnetic_order": "none"}, "run_times": {"this_property": ["HSE06 single point with band energies, 2 runs (11 atoms): 18 s (36 k-points, bands at 1 k-point) and 20 s (75 k-points, bands at 6 k-points) on 16 vCPUs (AMD EPYC).", "HSE06+SOC single point with band energies (11 atoms, 36 k-points, bands at 1 k-point): 63 s on 16 vCPUs (AMD EPYC).", "Together these used 27 vCPU-minutes."]}}